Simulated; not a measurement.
{"formula": "YBi3Ti3O12", "space_group": "Pc", "property": "electric field gradients and quadrupole couplings", "method": {"name": "r²SCAN", "program": "dft", "known_error": "In our tests on 74 crystals, 83 quadrupole couplings of various elements lay typically 10% from the measured ones, and within 25% four times in five, though small ones can be far off."}, "notes": ["The gradients are for atoms at rest. Vzz is the tensor's principal value of largest size. A coupling is the size of eQVzz/h, for the isotope's tabulated quadrupole moment Q (Stone, IAEA, INDC(NDS)-0833, 2021, and for Bi arXiv:2503.19488). A site's number counts its element's sites in the structure's order. The gradients are calculated with harder PAW data than usual, which can change the gradients at elements other than Bi by about a tenth.", "Spin–orbit coupling is left out, which can move the gradients at and beside Bi. In our tests it moved some heavy elements' by next to nothing, and Bi's in Bi₂Se₃ by over half."], "caution": "Some of these results are doubtful; see the notes after them.", "values": {"sites": {"Y": {"Vzz_1e21_V_per_m2": -4.34, "asymmetry": 0.7}, "Bi1": {"Vzz_1e21_V_per_m2": -28.3, "asymmetry": 0.4, "Vzz_axis": "at 33° to its shortest bond (to O)", "isotope": "209Bi", "quadrupole_coupling_size_MHz": 289, "highest_NQR_line_MHz": 47.5}, "Bi2": {"Vzz_1e21_V_per_m2": -39.0, "asymmetry": 0.39, "Vzz_axis": "at 38° to its shortest bond (to O)", "isotope": "209Bi", "quadrupole_coupling_size_MHz": 398, "highest_NQR_line_MHz": 65.5}, "Bi3": {"Vzz_1e21_V_per_m2": -34.5, "asymmetry": 0.38, "Vzz_axis": "towards a neighbouring O", "isotope": "209Bi", "quadrupole_coupling_size_MHz": 352, "highest_NQR_line_MHz": 57.9}, "Ti1": {"Vzz_1e21_V_per_m2": 3.03, "asymmetry": 0.48, "isotope": "49Ti", "quadrupole_coupling_size_MHz": 18.1, "highest_NQR_line_MHz": 3.78}, "Ti2": {"Vzz_1e21_V_per_m2": 1.26, "asymmetry": 0.97, "isotope": "49Ti", "quadrupole_coupling_size_MHz": 7.54, "highest_NQR_line_MHz": 1.45}, "Ti3": {"Vzz_1e21_V_per_m2": 2.63, "asymmetry": 0.42, "isotope": "49Ti", "quadrupole_coupling_size_MHz": 15.7, "highest_NQR_line_MHz": 3.31}, "O1": {"Vzz_1e21_V_per_m2": 1.96, "asymmetry": 0.97, "isotope": "17O", "quadrupole_coupling_size_MHz": 1.21, "highest_NQR_line_MHz": 0.323}, "O2": {"Vzz_1e21_V_per_m2": 1.51, "asymmetry": 0.43, "isotope": "17O", "quadrupole_coupling_size_MHz": 0.937, "highest_NQR_line_MHz": 0.272}, "O3": {"Vzz_1e21_V_per_m2": -1.56, "asymmetry": 0.05, "isotope": "17O", "quadrupole_coupling_size_MHz": 0.966, "highest_NQR_line_MHz": 0.29}, "O4": {"Vzz_1e21_V_per_m2": 3.57, "asymmetry": 0.63, "isotope": "17O", "quadrupole_coupling_size_MHz": 2.21, "highest_NQR_line_MHz": 0.622}, "O5": {"Vzz_1e21_V_per_m2": -2.15, "asymmetry": 0.25, "isotope": "17O", "quadrupole_coupling_size_MHz": 1.33, "highest_NQR_line_MHz": 0.394}, "O6": {"Vzz_1e21_V_per_m2": -3.34, "asymmetry": 0.36, "isotope": "17O", "quadrupole_coupling_size_MHz": 2.07, "highest_NQR_line_MHz": 0.605}, "O7": {"Vzz_1e21_V_per_m2": -1.88, "asymmetry": 0.11, "isotope": "17O", "quadrupole_coupling_size_MHz": 1.16, "highest_NQR_line_MHz": 0.348}, "O8": {"Vzz_1e21_V_per_m2": -2.36, "asymmetry": 0.78, "isotope": "17O", "quadrupole_coupling_size_MHz": 1.46, "highest_NQR_line_MHz": 0.401}, "O9": {"Vzz_1e21_V_per_m2": -4.76, "asymmetry": 0.37, "isotope": "17O", "quadrupole_coupling_size_MHz": 2.95, "highest_NQR_line_MHz": 0.862}, "O10": {"Vzz_1e21_V_per_m2": -2.74, "asymmetry": 0.83, "isotope": "17O", "quadrupole_coupling_size_MHz": 1.7, "highest_NQR_line_MHz": 0.462}, "O11": {"Vzz_1e21_V_per_m2": 1.9, "asymmetry": 0.5, "isotope": "17O", "quadrupole_coupling_size_MHz": 1.18, "highest_NQR_line_MHz": 0.338}, "O12": {"Vzz_1e21_V_per_m2": 2.72, "asymmetry": 0.31, "isotope": "17O", "quadrupole_coupling_size_MHz": 1.68, "highest_NQR_line_MHz": 0.496}}}, "structure": {"cell": {"a": 16.981, "b": 5.341, "c": 5.407, "beta": 99.17}, "sites": [["Y", "2a", 0, 0.2353, 0.0138], ["Bi", "2a", 0.2657, 0.2334, 0.117], ["Bi", "2a", 0.5658, 0.2633, 0.2817], ["Bi", "2a", 0.7203, 0.2289, 0.8377], ["Ti", "2a", 0.1179, 0.2643, 0.6061], ["Ti", "2a", 0.3925, 0.2575, 0.7247], ["Ti", "2a", 0.8801, 0.2599, 0.4921], ["O", "2a", 0.0066, 0.3473, 0.6061], ["O", "2a", 0.0906, 0.0471, 0.3352], ["O", "2a", 0.1334, 0.4345, 0.9546], ["O", "2a", 0.231, 0.1793, 0.6987], ["O", "2a", 0.3555, 0.4947, 0.4575], ["O", "2a", 0.3662, 0.0168, -0.0103], ["O", "2a", 0.4947, 0.2818, 0.7749], ["O", "2a", 0.6378, 0.006, 0.0783], ["O", "2a", 0.6373, 0.493, 0.5761], ["O", "2a", 0.7748, 0.179, 0.4533], ["O", "2a", 0.8783, 0.4413, 0.817], ["O", "2a", 0.9173, 0.0414, 0.2515]], "relaxed_in": "r²SCAN", "starting_structure": "a guess, made by putting other elements into another crystal's structure, and relaxing or resizing it with learned potentials"}, "ground_state": {"method": "r²SCAN", "program": "dft", "energy_above_hull_meV_per_atom": 0, "magnetic_order": "none"}, "notes_on_the_results": {"notes": ["By Löwdin's projections, Bi1's p orbital along the axis of Vzz holds 0.58 electrons, and the two across it 0.50 each on average; Bi2's p orbital along the axis of Vzz holds 0.64 electrons, and the two across it 0.51 each on average; Bi3's p orbital along the axis of Vzz holds 0.59 electrons, and the two across it 0.51 each on average. These counts move charge from anions to cations, so they compare only between sites with like neighbours, and to about 0.03 electron. In our tests an imbalance of under 0.2 electron followed the gradient poorly.", "Where the asymmetry is near 1, Vzz's sign and axis say little.", "The remaining notes are on the crystal's structure and ground state.", "Without spin–orbit coupling, a wide gap in r²SCAN of an oxide of Bi is typically within about 10% of the measured edge of absorption."]}, "run_times": {"this_property": ["r²SCAN single point with electric field gradients (38 atoms, 84 k-points, 800 eV cutoff): 81 s on 16 vCPUs (AMD EPYC).", "r²SCAN single point (38 atoms, 84 k-points): 49 s on 16 vCPUs (AMD EPYC).", "Together these used 35 vCPU-minutes."]}}